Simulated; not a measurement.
{"formula": "CuNiCo4S8", "space_group": "F-43m", "property": "Bader charges", "method": {"name": "r²SCAN, with Bader's analysis of the density", "program": "our DFT code", "known_error": "In our tests on over 100 crystals, our DFT code's and VASP's mean charges of an element differed by 0.01 e in the median, and by about 0.3 e at most, in perchlorates, where our DFT code's match a calculation with all the electrons."}, "notes": ["A Bader charge is not an oxidation state: in a salt it's usually smaller, and in an alloy it also counts how the atoms share the space.", "Our own script averages the atoms' charges, and gives any maximum of the density on a bond between two like atoms of a non-metal or metalloid to those atoms.", "Electrons between the atoms, as in an electride, count as an atom's unless the density has a maximum there.", "The remaining notes are on the crystal's structure and ground state.", "Without a U, r²SCAN can turn an insulating sulfide or selenide with moments into a metal, as r²SCAN did GaV₄S₈ in our tests, though most such metals had no gap in HSE06 either."], "caution": "The crystal's structure or ground state is in some doubt; see the notes after the results.", "structure": {"cell": {"a": 9.388}, "sites": [["Cu", "4a", 0, 0, 0], ["Ni", "4c", 0.25, 0.25, 0.25], ["Co", "16e", 0.6257, 0.6257, 0.6257], ["S", "16e", 0.3849, 0.3849, 0.3849], ["S", "16e", 0.8629, 0.8629, 0.8629]], "relaxed_in": "r²SCAN", "starting_structure": "a calculated one from the Materials Project"}, "values": {"mean_charges_e": {"Cu": 0.6, "Ni": 0.62, "Co": 0.78, "S": -0.54}, "mean_basin_volumes_Å3": {"Cu": 12.9, "Ni": 12.6, "Co": 9.0, "S": 18.2}}, "ground_state": {"method": "r²SCAN", "program": "our DFT code", "energy_above_hull_meV_per_atom": 2, "magnetic_order": "antiferromagnetic"}, "notes_on_the_results": {"notes": ["The remaining notes are on the crystal's structure and ground state.", "Only some starts reach its moments, and DFT often gives such a metal moments that the real one lacks, so this one's may not be real."]}, "run_times": {"this_property": ["Our DFT code, r²SCAN single point with Bader charges (28 atoms, 256 k-points, spin-polarised): 1.9 min on 16 vCPUs (AMD EPYC)."]}}